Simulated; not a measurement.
{"formula": "Na2(IO3)(OH)", "space_group": "Pmn2_1", "property": "band gap", "method": {"name": "HSE06, without phonons or spin–orbit coupling, but for the values that name the coupling", "program": "dft", "known_error": "In our tests on crystals other than halides to which it gave 4 to 6 eV, HSE06 missed 14 measured band gaps by 0.4 eV on average, nearly always too narrow, and 28 edges of absorption by as much, either way."}, "notes": ["HSE06's band edges were sought on its k-mesh, at points where the ground state's bands lie at or near their edges, and where its own levels pointed to a narrower gap. So a place that symmetry doesn't fix is usually taken from those bands, and is only rough.", "The change that spin–orbit coupling makes to the gap is from HSE06 made self-consistent with it.", "Coordinates of k are in the reciprocal axes of the conventional cell."], "values": {"band_gap_eV": 5.02, "gap_type": "direct", "valence_top_at": "near k = (0.1, 0.5, 0)", "conduction_bottom_at": "near k = (0.1, 0.5, 0)", "least_direct_gap_eV": 5.02, "band_gap_with_spin_orbit_eV": 4.84, "gap_type_with_spin_orbit": "indirect", "least_direct_gap_with_spin_orbit_eV": 4.93}, "structure": {"cell": {"a": 6.795, "b": 5.529, "c": 5.671}, "sites": [["Na", "4b", 0.2288, 0.0165, 0], ["H", "2a", 0, 0.7166, 0.1778], ["I", "2a", 0, 0.5088, 0.606], ["O", "2a", 0, 0.2081, 0.7441], ["O", "2a", 0, 0.8575, 0.2783], ["O", "4b", 0.2017, 0.656, 0.7602]], "relaxed_in": "r²SCAN", "starting_structure": "a calculated one from the Alexandria database"}, "ground_state": {"method": "r²SCAN", "program": "dft", "energy_above_hull_meV_per_atom": 40, "band_gap_eV": 4.09, "band_gap_with_spin_orbit_eV": 3.92, "magnetic_order": "none"}, "notes_on_the_results": {"notes": ["The conduction bands are as low at a point near k = (0.12, 0.5, 0.1), to within 0.01 eV."]}, "run_times": {"this_property": ["HSE06 single point with band energies, 2 runs (16 atoms): 14 s (3×3×3 k-mesh, bands at 5 k-points) and 25 s (36 k-points, bands at 10 k-points) on 16 vCPUs (Intel Xeon).", "HSE06+SOC single point with band energies (16 atoms, 3×3×3 k-mesh, bands at 5 k-points): 2.3 min on 16 vCPUs (Intel Xeon).", "Together these used 48 vCPU-minutes."]}}